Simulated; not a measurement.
{"formula": "ZrAg4", "space_group": "I4/m", "property": "electric field gradients and quadrupole couplings", "method": {"name": "r²SCAN", "program": "dft", "known_error": "In our tests on 74 crystals, 83 quadrupole couplings of various elements lay typically 10% from the measured ones, and within 25% four times in five, though small ones can be far off."}, "notes": ["The gradients are for atoms at rest. Vzz is the tensor's principal value of largest size. A coupling is the size of eQVzz/h, for the isotope's tabulated quadrupole moment Q (Stone, IAEA, INDC(NDS)-0833, 2021)."], "caution": "Some of these results are doubtful; see the notes after them.", "structure": {"cell": {"a": 6.614, "c": 4.106}, "sites": [["Zr", "2a", 0, 0, 0], ["Ag", "8h", 0.2, 0.3987, 0]], "relaxed_in": "r²SCAN", "starting_structure": "a calculated one from the Alexandria database"}, "values": {"sites": {"Zr": {"Vzz_1e21_V_per_m2": -4.71, "asymmetry": 0.0, "Vzz_axis": "along c", "isotope": "91Zr", "quadrupole_coupling_size_MHz": 20.1, "highest_NQR_line_MHz": 6.02}, "Ag": {"Vzz_1e21_V_per_m2": -3.39, "asymmetry": 0.03}}}, "ground_state": {"method": "r²SCAN", "program": "dft", "energy_above_hull_meV_per_atom": 28, "magnetic_order": "none"}, "notes_on_the_results": {"notes": ["At Ag, a coarser mesh of k-points may change the gradient by up to a quarter, or by 0.04 × 10²¹ V/m² where it is small.", "The remaining notes are on the crystal's structure and ground state.", "Another structure of this formula, one built by analogy with a form of ZrAu₄, in space group Pnma, lies 14 meV per atom below the crystal."]}, "run_times": {"this_property": ["r²SCAN single point with electric field gradients (5 atoms, 4,860 k-points): 12 s on 16 vCPUs (AMD EPYC).", "r²SCAN single point with electric field gradients (5 atoms, 2,048 k-points): 18 s on 4 vCPUs (AMD EPYC).", "Together these used 4.4 vCPU-minutes."]}}